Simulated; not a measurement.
{"formula": "ScHfZnGa", "space_group": "F-43m", "property": "optical response and colour of a metal", "method": {"name": "r²SCAN", "program": "dft", "known_error": "In our tests on 21 metals, its reflectance near 633 nm missed the measured one by 4 percentage points in the median, but by 19 to 28 in copper, TiN and AuAl₂, and in an earlier test by 38 in VN."}, "notes": ["The spectrum is that of independent particles, without local fields or spin–orbit coupling. The free electrons' damping isn't calculated, but taken as 0.1 eV. The transitions between bands are smeared by 0.1 eV, and their lifetimes, which would smooth peaks and dips, are left out.", "A reflectance is a flat surface's at normal incidence, and the colour is that of its mirror reflection in daylight. They and ε are means over polarisations. The film is free-standing and has that mean ε, and the sunlight is AM1.5G. The sphere is far smaller than the wavelength, and a value for a range is a mean over photon energy.", "The lowest plasmon is taken as the first energy at which ε₁ rises through zero with an ε₂ under 2, or under 5 if that zero is sharp. The strongest peak of energy loss can lie far higher. Over 8 eV ε₁ often grazes zero, so the plasmon can be many eV wide, and another zero could have counted. Its energy hasn't been tested against measurement."], "structure": {"cell": {"a": 6.606}, "sites": [["Sc", "4a", 0, 0, 0], ["Hf", "4b", 0.5, 0.5, 0.5], ["Zn", "4c", 0.25, 0.25, 0.25], ["Ga", "4d", 0.75, 0.75, 0.75]], "relaxed_in": "r²SCAN", "starting_structure": "a calculated one from the Alexandria database"}, "values": {"unscreened_plasma_energy_of_free_electrons_eV": 3.02, "lowest_plasmon_eV": 14.76, "interband_onset_eV": null, "reflectance_percent": {"450 nm": 50, "550 nm": 56, "633 nm": 58, "650 nm": 59}, "permittivity_at_633_nm": {"ε1": -2.0, "ε2": 24}, "interband_ε2": {"0.5 eV": 31, "0.75 eV": 29, "1 eV": 35, "1.25 eV": 35, "1.5 eV": 33, "2 eV": 23, "3 eV": 16, "5 eV": 6.7}, "plasmonic_quality_−ε1/ε2_at_633_nm": 0.08, "colour_CIELAB": {"L*": 79, "a*": 1, "b*": 5, "C*": 5}, "sunlight_absorbed_by_an_opaque_piece_percent": 43, "daylight_through_a_10_nm_film_percent": 22, "absorption_of_a_small_sphere_in_water_um2_per_um3": {"400 to 700 nm": 14, "700 to 1350 nm": 3.8}, "mean_interband_ε2_from_800_to_2500_nm": 33}, "ground_state": {"method": "r²SCAN", "program": "dft", "energy_above_hull_meV_per_atom": 100, "magnetic_order": "none"}, "notes_on_the_results": {"notes": ["The mean ε₁ first rises through zero at 0.48 eV, but with an ε₂ of 39 that is too damped to count as a plasmon. The lowest zero that is sharp, or has little loss, is the plasmon at 14.76 eV.", "Up to 8 eV, the mean ε₂ of the transitions between bands has local peaks of 37 at 1.1 eV and 9.6 at 7.2 eV. It is already over 1 at 0.3 eV, the lowest energy that is looked at, so no onset is given. A clear window, in which it stays under 1 just above the plasmon, is looked for only where the plasmon lies under 5 eV.", "The absorption of a small sphere of it in water has no strong, clear peak between 0.5 and 5 eV, but rises to 76 μm² per μm³ by 5 eV. The sphere's plasmon needs ε₁ near −3.5 and a small ε₂."]}, "run_times": {"this_property": ["r²SCAN single point with independent-particle optics (4 atoms, 9×9×9 k-mesh, 64 bands, k·p interpolation between the k-points): 27 s on 4 vCPUs (Intel Xeon)."]}}